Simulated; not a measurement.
{"formula": "Sr2CdAs2", "space_group": "Cmc2_1", "property": "electric field gradients and quadrupole couplings", "method": {"name": "r²SCAN+rVV10", "program": "dft", "known_error": "In our tests on 74 crystals, 83 quadrupole couplings of various elements lay typically 10% from the measured ones, and within 25% four times in five, though small ones can be far off."}, "notes": ["The gradients are for atoms at rest. Vzz is the tensor's principal value of largest size. A coupling is the size of eQVzz/h, for the isotope's tabulated quadrupole moment Q (Stone, IAEA, INDC(NDS)-0833, 2021). A site's number counts its element's sites in the structure's order."], "caution": "Some of these results are doubtful; see the notes after them.", "values": {"sites": {"Sr1": {"Vzz_1e21_V_per_m2": 2.82, "asymmetry": 0.15, "isotope": "87Sr", "quadrupole_coupling_size_MHz": 20.8, "highest_NQR_line_MHz": 3.45}, "Sr2": {"Vzz_1e21_V_per_m2": 3.96, "asymmetry": 0.14, "isotope": "87Sr", "quadrupole_coupling_size_MHz": 29.2, "highest_NQR_line_MHz": 4.85}, "Cd": {"Vzz_1e21_V_per_m2": 4.98, "asymmetry": 0.91}, "As1": {"Vzz_1e21_V_per_m2": -11.9, "asymmetry": 0.44, "Vzz_axis": "at 85° to its shortest bond (to Cd)", "isotope": "75As", "quadrupole_coupling_size_MHz": 89.6, "highest_NQR_line_MHz": 46.3}, "As2": {"Vzz_1e21_V_per_m2": 12.7, "asymmetry": 0.87, "Vzz_axis": "at 34° to its shortest bond (to Cd)", "isotope": "75As", "quadrupole_coupling_size_MHz": 95.7, "highest_NQR_line_MHz": 53.6}}}, "structure": {"cell": {"a": 4.446, "b": 16.887, "c": 7.595}, "sites": [["Sr", "4a", 0, 0.0344, 0], ["Sr", "4a", 0, 0.203, 0.3416], ["Cd", "4a", 0, 0.4044, 0.1565], ["As", "4a", 0, 0.1752, 0.7485], ["As", "4a", 0, 0.437, 0.7938]], "relaxed_in": "r²SCAN+rVV10", "starting_structure": "a measured one from the Crystallography Open Database"}, "ground_state": {"method": "r²SCAN+rVV10", "program": "dft", "energy_above_hull_meV_per_atom": 0, "magnetic_order": "none"}, "notes_on_the_results": {"notes": ["By Löwdin's projections, As1's p orbital along the axis of Vzz holds 1.49 electrons, and the two across it 1.38 each on average; As2's p orbital along the axis of Vzz holds 1.33 electrons, and the two across it 1.43 each on average. These counts move charge from anions to cations, so they compare only between sites with like neighbours, and to about 0.03 electron. In our tests an imbalance of under 0.2 electron followed the gradient poorly.", "Where the asymmetry is near 1, Vzz's sign and axis say little.", "The remaining notes are on the crystal's structure and ground state.", "At its size, the gap in r²SCAN+rVV10 is typically 20 to 40% too narrow, by our tests, and can be under half the real one."]}, "run_times": {"this_property": ["r²SCAN+rVV10 single point with electric field gradients (10 atoms, 160 k-points): 31 s on 4 vCPUs (AMD EPYC).", "r²SCAN+rVV10 single point (10 atoms, 160 k-points): 35 s on 4 vCPUs (AMD EPYC).", "Together these used 4.4 vCPU-minutes."]}}